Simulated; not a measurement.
{"formula": "Ba3Sb2P", "space_group": "P-62m", "property": "band gap", "method": {"name": "HSE06, without phonons or spin–orbit coupling, but for the values that name the coupling", "program": "dft", "known_error": "In our tests on 27 semiconductors to which it gave under 1 eV, HSE06 missed the measured gap by 0.2 eV on average."}, "notes": ["The change that spin–orbit coupling makes to the gap is from HSE06 made self-consistent with it.", "In our tests on 16 gaps under 4 eV, HSE06 with the coupling was 0.2 eV narrower than measured on average, and it can be 1 eV narrower in an ionic crystal."], "values": {"band_gap_eV": 0.81, "gap_type": "indirect", "valence_top_at": "Γ", "conduction_bottom_at": "A", "least_direct_gap_eV": 1.27, "least_direct_gap_at": "A", "band_gap_with_spin_orbit_eV": 0.64, "least_direct_gap_with_spin_orbit_eV": 1.18}, "structure": {"cell": {"a": 8.974, "c": 6.753}, "sites": [["Ba", "3f", 0.2897, 0, 0], ["Ba", "3g", 0.6623, 0, 0.5], ["Sb", "4h", "1/3", "2/3", 0.2134], ["P", "2e", 0, 0, 0.3303]], "relaxed_in": "r²SCAN+rVV10", "starting_structure": "a calculated one from the Open Quantum Materials Database"}, "ground_state": {"method": "r²SCAN+rVV10", "program": "dft", "energy_above_hull_meV_per_atom": 28, "band_gap_eV": 0.51, "band_gap_with_spin_orbit_eV": 0.37, "magnetic_order": "none"}, "run_times": {"this_property": ["HSE06 single point with band energies, 2 runs (12 atoms): 13 s (12 k-points, bands at 1 k-point) and 36 s (36 k-points, bands at 3 k-points) on 16 vCPUs (AMD EPYC).", "HSE06+SOC single point with band energies (12 atoms, 12 k-points, bands at 1 k-point): 63 s on 32 vCPUs (AMD EPYC).", "Together these used 47 vCPU-minutes."]}}